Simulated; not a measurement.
{"formula": "CuZn2InSe4", "space_group": "I-42m", "property": "second-order optical susceptibility", "method": {"name": "r²SCAN perturbation theory to third order, for the electrons at low frequency with the ions held", "program": "The DFT code, with our own scripts for the figures over directions", "known_error": "In our tests on CdTe, ZnGeP₂, GaAs and ZnO, whose gaps in r²SCAN are under 1.5 eV, the largest entries were 1.2, 1.2, 1.35 and 3.2 times those measured with infrared light (ZnO's by Zu et al., arXiv:2304.14532), and a smaller entry was far rougher."}, "notes": ["The response has local fields but no excitons, and keeps r²SCAN's own gap, which is about 0.7 eV on its k-mesh, though a mesh can miss the band edges.", "d is half of χ⁽²⁾, in Voigt's notation with x, y and z along a, b and c. Symmetry, and Kleinman's at low frequency, gives the entries that aren't listed, and all change sign in the inverted crystal.", "A powder's d is Kurtz and Perry's root mean square over orientations, which ignores phase matching. The largest d is a size, without its sign.", "Where copper's 3d shell is filled, it lies too high in r²SCAN, which tends to make the gap far too narrow, so the electrons' response may be several times too large.", "A direction in square brackets is a lattice vector's.", "The remaining notes are on the crystal's structure and ground state.", "r²SCAN puts Cu's and Ag's filled d levels too high, so such a compound's gap is typically 0.6 to 1.1 eV too narrow, and can close."], "values": {"powder_d_pm_per_V": 23.5, "largest_d_with_pump_and_harmonic_polarised_alike_pm_per_V": 32.1, "light_polarised_for_that_d": "along [221]", "d_pm_per_V": {"d14": 27.8}, "refractive_indices_for_light_polarised": {"across c": 2.866, "along c": 2.817}, "miller_ratio_pm_per_V": 0.065}, "structure": {"cell": {"a": 5.734, "c": 11.498}, "sites": [["Cu", "2a", 0, 0, 0], ["Zn", "4d", 0, 0.5, 0.25], ["In", "2b", 0, 0, 0.5], ["Se", "8i", 0.2356, 0.2356, 0.1284]], "relaxed_in": "r²SCAN", "starting_structure": "a calculated one from the Materials Project"}, "ground_state": {"method": "r²SCAN", "program": "dft", "energy_above_hull_meV_per_atom": 5, "magnetic_order": "none"}, "notes_on_the_results": {"notes": ["Miller's ratio is the powder's d over the cube of the mean linear susceptibility. The run bounds its own numerical error at 1.29 pm/V in an entry of d."]}, "run_times": {"this_property": ["r²SCAN DFPT Raman tensors and χ⁽²⁾ with their ground state (8 atoms, 4×4×4 k-mesh, 1,200-point k-mesh for the field's response in a reduced basis): 1.7 h on 16 vCPUs (AMD EPYC)."]}}